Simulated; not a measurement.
{"formula": "Sr3AlTi2O9", "space_group": "P-3m1", "property": "electric field gradients and quadrupole couplings", "method": {"name": "r²SCAN", "program": "dft", "known_error": "In our tests on 74 crystals, none a known magnet or with a U, 83 quadrupole couplings lay typically 10% from the measured ones, but small ones can be far off, and in four salts with nearly degenerate d orbitals Fe's Mössbauer splittings were mostly 1.6 to 3 times too large."}, "notes": ["The gradients are for atoms at rest. Vzz is the tensor's principal value of largest size. A coupling is the size of eQVzz/h, for the isotope's tabulated quadrupole moment Q (Stone, IAEA, INDC(NDS)-0833, 2021). A site's number counts its element's sites in the structure's order.", "The gradients are those of the magnetic state, whose order, uneven filling of the orbitals or slight distortion can give a site a gradient or an asymmetry that the structure's symmetry forbids. Where it makes a site's atoms differ, the largest is given. An NQR line leaves out the hyperfine field of that order, which would split it.", "The remaining notes are on the crystal's structure and ground state.", "r²SCAN can give a metal moments that are too large, or that the real one lacks, and can choose the wrong order."], "caution": "Some of these results are doubtful; see the notes after them.", "values": {"sites": {"Sr1": {"Vzz_1e21_V_per_m2": -0.26, "asymmetry": 0.0, "isotope": "87Sr", "quadrupole_coupling_size_MHz": 1.9, "highest_NQR_line_MHz": 0.317}, "Sr2": {"Vzz_1e21_V_per_m2": 0.15, "asymmetry": 0.0, "isotope": "87Sr", "quadrupole_coupling_size_MHz": 1.13, "highest_NQR_line_MHz": 0.188}, "Al": {"Vzz_1e21_V_per_m2": 0.05, "asymmetry": 0.0, "Vzz_axis": "along c", "isotope": "27Al", "quadrupole_coupling_size_MHz": 0.163, "highest_NQR_line_MHz": 0.049}, "Ti": {"Vzz_1e21_V_per_m2": 0.01}, "O1": {"Vzz_1e21_V_per_m2": 0.3, "asymmetry": 0.37, "isotope": "17O", "quadrupole_coupling_size_MHz": 0.186, "highest_NQR_line_MHz": 0.054}, "O2": {"Vzz_1e21_V_per_m2": 0.57, "asymmetry": 0.05, "isotope": "17O", "quadrupole_coupling_size_MHz": 0.355, "highest_NQR_line_MHz": 0.106}}}, "structure": {"cell": {"a": 5.474, "c": 6.707}, "sites": [["Sr", "1a", 0, 0, 0], ["Sr", "2d", "1/3", "2/3", 0.3319], ["Al", "1b", 0, 0, 0.5], ["Ti", "2d", "1/3", "2/3", 0.8232], ["O", "3e", 0.5, 0, 0], ["O", "6i", 0.1644, 0.8356, 0.6635]], "relaxed_in": "r²SCAN", "starting_structure": "a calculated one from the Alexandria database"}, "ground_state": {"method": "r²SCAN", "program": "dft", "energy_above_hull_meV_per_atom": 25, "magnetic_order": "ferromagnetic", "kind_of_order_is_decided_in_this_method": false}, "notes_on_the_results": {"notes": ["By Löwdin's projections, Al's p orbital along the axis of Vzz holds 0.45 electrons, and the two across it 0.45 each on average. These counts move charge from anions to cations, so they compare only between sites with like neighbours, and to about 0.03 electron. In our tests an imbalance of under 0.2 electron followed the gradient poorly.", "At Sr1, Sr2, Ti, O1 and O2, a coarser mesh of k-points may change the gradient by up to a quarter, or by 0.04 × 10²¹ V/m² where it is small.", "At Ti the asymmetry comes out as 0.00, and 49Ti's coupling and highest NQR line as 0.055 and 0.012 MHz. Only Vzz is given as a value, and it shows only that the gradient is near zero, since in a metal so small a one may be mostly the k-mesh's noise.", "The remaining notes are on the crystal's structure and ground state.", "The magnetic order is undecided, since the lowest states are too close to rank with confidence.", "The ground state's Fermi level lies about 0.4 eV below a gap of about 2.7 eV, with 1 hole between them for every 15 atoms. The crystal's carriers and moments are those of holes in its anions' p bands. A functional without exact exchange spreads such holes too far, and so can a hybrid on the same symmetric structure. A real crystal would probably trap them, on single anions or in bonds between two, and not be a magnetic metal."]}, "run_times": {"this_property": ["r²SCAN single point with electric field gradients, 2 runs (15 atoms, spin-polarised): 22 s (486 k-points) and 36 s (1,152 k-points) on 16 vCPUs (AMD EPYC).", "r²SCAN single point (15 atoms, 486 k-points, spin-polarised): 22 s on 16 vCPUs (AMD EPYC).", "Together these used 21 vCPU-minutes."]}}